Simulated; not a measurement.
{"formula": "K2Cu(CO3)2", "space_group": "Fdd2", "property": "surface energy and band edges", "of": {"face": "(1 1 1)", "terminations": ["half a plane of K, with O at 0.20 Å beneath it as cut", "half a plane of K, with CuO at 0.95 Å beneath it as cut"]}, "method": {"name": "r²SCAN on a slab, with HSE06 for the band edges that are marked so", "program": "dft"}, "notes": ["The cut leaves half of one plane on each side, and a face that ends in a whole plane can have very different values.", "The cut breaks 18.4 K–O (2.68 to 3.16 Å) and 1.7 Cu–O (1.94 Å) bonds per nm², for the two new faces together.", "The slab's two sides differ, so its energy and stress are their means, and any pair of numbers is in the order of the terminations.", "The slab is bare and stoichiometric. A learned potential (PET-OMat) chose its cut and starting positions, from which r²SCAN relaxed it, with its middle held.", "The remaining notes are on the crystal's structure and ground state.", "r²SCAN can choose the wrong magnetic order, or give one to a crystal that really has none."], "caution": "Some of these results are doubtful; see the notes after them.", "values": {"mean_surface_energy_J_per_m2": null, "ionisation_energy_eV": null, "electron_affinity_eV": null}, "structure": {"cell": {"a": 11.368, "b": 17.724, "c": 6.112}, "sites": [["K", "16b", 0.0801, 0.2003, 0], ["Cu", "8a", 0, 0, 0.3068], ["C", "16b", 0.0816, 0.1268, 0.5096], ["O", "16b", 0.0617, 0.0892, 0.6798], ["O", "16b", 0.0815, 0.0957, 0.3165], ["O", "16b", 0.1, 0.1997, 0.5151]], "relaxed_in": "r²SCAN", "starting_structure": "a measured one from the Crystallography Open Database", "slab": {"atoms": 132, "thickness_A": 15.5, "surface_cell": {"a": 9.37, "b": 12.91, "gamma": 98.9}}}, "ground_state": {"method": "r²SCAN", "program": "dft", "energy_above_hull_meV_per_atom": 0, "magnetic_order": "ferromagnetic"}, "notes_on_the_results": {"notes": ["The slab, or the cell that it's set against, may not have kept the crystal's state of spins and orbitals, since the slab has under a quarter of that cell's gap. So its figures are unreliable, and none is given as a value.", "The remaining notes are on the crystal's structure and ground state.", "Without a U, the gap in r²SCAN of a compound with moments on an open d shell can be several times too narrow."], "on_the_method": {"known_error": "None applies, since it gives no value."}}, "run_times": {"this_property": ["The learned potential PET-OMat, first guess at the structure, which DFT may not use (22 atoms): 10 s on 4 vCPUs (AMD EPYC).", "The learned potential PET-OMat, screening and relaxations of candidate slabs, 4 runs: from 4.7 min (at most 96 atoms, 1 face) to 16 min (at most 96 atoms, 13 faces) on 16 vCPUs, summing to 33 min.", "r²SCAN relaxation in a fixed cell, 7 runs (spin-polarised, cell with vacuum): from 53 s (44 atoms, 6 k-points, 7 steps) to 8.0 min (132 atoms, 12 k-points, 7 steps) on 16 vCPUs (AMD EPYC), summing to 21 min.", "r²SCAN single point, 16 runs (spin-polarised): from 19 s (44 atoms, 4 k-points, cell with vacuum) to 14 min (132 atoms, 30 k-points, cell with vacuum) on 16 vCPUs, summing to 59 min.", "r²SCAN single point, 3 runs (22 atoms, spin-polarised): from 31 s (48 k-points) to 63 s (60 k-points) on 4 vCPUs (AMD EPYC), summing to 2.3 min.", "r²SCAN single point with band energies, 3 runs (spin-polarised, cell with vacuum): from 1.8 min (66 atoms, 12 k-points, bands at 17 k-points) to 16 min (132 atoms, 30 k-points, bands at 14 k-points) on 16 vCPUs (AMD EPYC), summing to 20 min.", "r²SCAN single point with band energies (22 atoms, 24 k-points, bands at 1 k-point, spin-polarised): 17 s on 4 vCPUs (AMD EPYC).", "HSE06 single point with band energies (22 atoms, 24 k-points, bands at 2 k-points, spin-polarised): 94 s on 16 vCPUs (AMD EPYC).", "HSE06 single point, 3 runs (spin-polarised, cell with vacuum): from 74 s (44 atoms, 4 k-points) to 18 min (88 atoms, 6 k-points) on 16 vCPUs (AMD EPYC), summing to 21 min.", "Together these used 42 vCPU-hours.", "These runs were for 4 cuts of its faces together."]}}